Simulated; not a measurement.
{"formula": "C15H15NO4", "space_group": "P-1", "property": "electric field gradients and quadrupole couplings", "method": {"name": "r²SCAN+rVV10", "program": "dft", "known_error": "In our tests on 74 crystals, 83 quadrupole couplings of various elements lay typically 10% from the measured ones, and within 25% four times in five, though small ones can be far off."}, "notes": ["The gradients are for atoms at rest. Vzz is the tensor's principal value of largest size. A coupling is the size of eQVzz/h, for the isotope's tabulated quadrupole moment Q (Stone, IAEA, INDC(NDS)-0833, 2021). A site's number counts its element's sites in the structure's order.", "Our tests had no ²H, and no ¹⁴N in a molecule. Where water or a CH₃, NH₃ or NH₄ group turns, a measured coupling is an average, and can be far smaller."], "caution": "Some of these results are doubtful; see the notes after them.", "structure": {"cell": {"a": 7.039, "b": 7.683, "c": 11.949, "alpha": 101.95, "beta": 89.43, "gamma": 97.59}, "sites": [["C", "2i", 0.0338, 0.3498, 0.0979], ["C", "2i", 0.0632, 0.3739, 0.2237], ["C", "2i", 0.1543, 0.5506, 0.2904], ["C", "2i", 0.1779, 0.5743, 0.4089], ["C", "2i", 0.1914, 0.1409, 0.6781], ["C", "2i", 0.2334, 0.1718, 0.7954], ["C", "2i", 0.2492, 0.2757, 0.6189], ["C", "2i", 0.2552, 0.7409, 0.4709], ["C", "2i", 0.2871, 0.8389, 0.2933], ["C", "2i", 0.3096, 0.9433, 0.1034], ["C", "2i", 0.3103, 0.8763, 0.4119], ["C", "2i", 0.3307, 0.3357, 0.8516], ["C", "2i", 0.3518, 0.9821, 0.2284], ["C", "2i", 0.3462, 0.4404, 0.6734], ["C", "2i", 0.3862, 0.4697, 0.7906], ["H", "2i", 0.0782, 0.2224, 0.0545], ["H", "2i", 0.12, 0.6579, 0.9186], ["H", "2i", 0.1132, 0.0139, 0.6354], ["H", "2i", 0.1156, 0.9361, 0.8078], ["H", "2i", 0.1337, 0.4624, 0.4494], ["H", "2i", 0.1094, 0.4604, 0.0649], ["H", "2i", 0.1544, 0.9142, 0.0894], ["H", "2i", 0.218, 0.2513, 0.5277], ["H", "2i", 0.273, 0.7655, 0.5631], ["H", "2i", 0.3669, 0.0554, 0.0653], ["H", "2i", 0.3655, 0.3588, 0.9422], ["H", "2i", 0.3703, 1.0097, 0.4551], ["H", "2i", 0.3677, 0.8216, 0.0616], ["H", "2i", 0.3941, 0.5441, 0.6264], ["H", "2i", 0.4939, 0.2866, 0.2017], ["O", "2i", 0.011, 0.252, 0.2743], ["O", "2i", 0.1834, 0.0449, 0.8577], ["O", "2i", 0.4346, 0.1269, 0.2802], ["O", "2i", 0.4806, 0.6266, 0.8492], ["N", "2i", 0.2084, 0.68, 0.2332]], "relaxed_in": "r²SCAN+rVV10", "starting_structure": "a measured one from the Crystallography Open Database"}, "values": {"sites": {"C1": {"Vzz_1e21_V_per_m2": 0.91, "asymmetry": 0.99}, "C2": {"Vzz_1e21_V_per_m2": 5.58, "asymmetry": 0.24}, "C3": {"Vzz_1e21_V_per_m2": 2.34, "asymmetry": 0.51}, "C4": {"Vzz_1e21_V_per_m2": 3.75, "asymmetry": 0.06}, "C5": {"Vzz_1e21_V_per_m2": 1.22, "asymmetry": 0.47}, "C6": {"Vzz_1e21_V_per_m2": -3.57, "asymmetry": 0.1}, "C7": {"Vzz_1e21_V_per_m2": 2.93, "asymmetry": 0.2}, "C8": {"Vzz_1e21_V_per_m2": 3.71, "asymmetry": 0.01}, "C9": {"Vzz_1e21_V_per_m2": 2.38, "asymmetry": 0.53}, "C10": {"Vzz_1e21_V_per_m2": 0.82, "asymmetry": 0.79}, "C11": {"Vzz_1e21_V_per_m2": 3.88, "asymmetry": 0.05}, "C12": {"Vzz_1e21_V_per_m2": 1.13, "asymmetry": 0.19}, "C13": {"Vzz_1e21_V_per_m2": 5.55, "asymmetry": 0.24}, "C14": {"Vzz_1e21_V_per_m2": 1.14, "asymmetry": 0.52}, "C15": {"Vzz_1e21_V_per_m2": -3.6, "asymmetry": 0.1}, "H1": {"Vzz_1e21_V_per_m2": 2.75, "asymmetry": 0.03, "isotope": "2H", "quadrupole_coupling_size_MHz": 0.19, "highest_NQR_line_MHz": 0.144}, "H2": {"Vzz_1e21_V_per_m2": 2.75, "asymmetry": 0.03, "isotope": "2H", "quadrupole_coupling_size_MHz": 0.19, "highest_NQR_line_MHz": 0.144}, "H3": {"Vzz_1e21_V_per_m2": 2.91, "asymmetry": 0.09, "isotope": "2H", "quadrupole_coupling_size_MHz": 0.201, "highest_NQR_line_MHz": 0.155}, "H4": {"Vzz_1e21_V_per_m2": 3.02, "asymmetry": 0.17, "isotope": "2H", "quadrupole_coupling_size_MHz": 0.208, "highest_NQR_line_MHz": 0.165}, "H5": {"Vzz_1e21_V_per_m2": 2.88, "asymmetry": 0.02, "isotope": "2H", "quadrupole_coupling_size_MHz": 0.199, "highest_NQR_line_MHz": 0.15}, "H6": {"Vzz_1e21_V_per_m2": 2.85, "asymmetry": 0.02, "isotope": "2H", "quadrupole_coupling_size_MHz": 0.197, "highest_NQR_line_MHz": 0.149}, "H7": {"Vzz_1e21_V_per_m2": 2.74, "asymmetry": 0.03, "isotope": "2H", "quadrupole_coupling_size_MHz": 0.189, "highest_NQR_line_MHz": 0.143}, "H8": {"Vzz_1e21_V_per_m2": 2.87, "asymmetry": 0.06, "isotope": "2H", "quadrupole_coupling_size_MHz": 0.198, "highest_NQR_line_MHz": 0.152}, "H9": {"Vzz_1e21_V_per_m2": 2.81, "asymmetry": 0.05, "isotope": "2H", "quadrupole_coupling_size_MHz": 0.194, "highest_NQR_line_MHz": 0.148}, "H10": {"Vzz_1e21_V_per_m2": 2.83, "asymmetry": 0.03, "isotope": "2H", "quadrupole_coupling_size_MHz": 0.195, "highest_NQR_line_MHz": 0.148}, "H11": {"Vzz_1e21_V_per_m2": 2.85, "asymmetry": 0.08, "isotope": "2H", "quadrupole_coupling_size_MHz": 0.197, "highest_NQR_line_MHz": 0.151}, "H12": {"Vzz_1e21_V_per_m2": 2.87, "asymmetry": 0.02, "isotope": "2H", "quadrupole_coupling_size_MHz": 0.198, "highest_NQR_line_MHz": 0.15}, "H13": {"Vzz_1e21_V_per_m2": 2.77, "asymmetry": 0.03, "isotope": "2H", "quadrupole_coupling_size_MHz": 0.191, "highest_NQR_line_MHz": 0.145}, "H14": {"Vzz_1e21_V_per_m2": 2.93, "asymmetry": 0.1, "isotope": "2H", "quadrupole_coupling_size_MHz": 0.202, "highest_NQR_line_MHz": 0.156}, "H15": {"Vzz_1e21_V_per_m2": 2.96, "asymmetry": 0.17, "isotope": "2H", "quadrupole_coupling_size_MHz": 0.204, "highest_NQR_line_MHz": 0.162}, "O1": {"Vzz_1e21_V_per_m2": -16.2, "asymmetry": 0.13, "isotope": "17O", "quadrupole_coupling_size_MHz": 10.0, "highest_NQR_line_MHz": 3.0}, "O2": {"Vzz_1e21_V_per_m2": 14.7, "asymmetry": 0.65, "isotope": "17O", "quadrupole_coupling_size_MHz": 9.08, "highest_NQR_line_MHz": 2.55}, "O3": {"Vzz_1e21_V_per_m2": -16.7, "asymmetry": 0.17, "isotope": "17O", "quadrupole_coupling_size_MHz": 10.3, "highest_NQR_line_MHz": 3.08}, "O4": {"Vzz_1e21_V_per_m2": 14.5, "asymmetry": 0.62, "isotope": "17O", "quadrupole_coupling_size_MHz": 8.98, "highest_NQR_line_MHz": 2.53}, "N": {"Vzz_1e21_V_per_m2": -10.5, "asymmetry": 0.41, "Vzz_axis": "at 59° to its shortest bond (to C)", "isotope": "14N", "quadrupole_coupling_size_MHz": 5.19, "highest_NQR_line_MHz": 4.43}}}, "ground_state": {"method": "r²SCAN+rVV10", "program": "dft", "energy_above_hull_meV_per_atom": 198, "magnetic_order": "none"}, "notes_on_the_results": {"notes": ["By Löwdin's projections, N's p orbital along the axis of Vzz holds 1.62 electrons, and the two across it 1.12 each on average. These counts move charge from anions to cations, so they compare only between sites with like neighbours, and to about 0.03 electron. In our tests such counts followed large changes of a gradient, but not always those of about 10%.", "Where the asymmetry is near 1, Vzz's sign and axis say little.", "The remaining notes are on the crystal's structure and ground state.", "Its volume ends 9% smaller than in the measured structure from which it began. The calculation leaves out thermal and zero-point expansion.", "In our tests on crystals of molecules, so narrow a gap in r²SCAN+rVV10 was typically 25 to 40% narrower than HSE06's, which may itself be too narrow."]}, "run_times": {"this_property": ["r²SCAN+rVV10 single point with electric field gradients (70 atoms, 72 k-points): 31 s on 16 vCPUs (Intel Xeon).", "r²SCAN+rVV10 single point (70 atoms, 72 k-points): 68 s on 16 vCPUs (Intel Xeon).", "Together these used 26 vCPU-minutes."]}}